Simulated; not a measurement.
{"material": "I4₁/amd HfSiO₄(110) on Fm-3m TiN(100)", "what": "A dielectric film's permittivity, and the inverse capacitance of its ideal interface, calculated in r²SCAN+rVV10", "check_against_measurements": "The interface capacitance from this method failed its check against measurements, so it is only an ideal, abrupt interface's and shouldn't be taken for a real device's. On six measured capacitors it did worse than guessing, being about 60 m²/F too low for two of amorphous Al₂O₃, for which sapphire stood in, and from 7 too low to 9 too high for the others. The permittivities were far better than guessing, but also missed the bars that were set beforehand: the static one through a few crystals with soft modes, and the electronic one narrowly.", "cell": {"method": "Both lattices are from r²SCAN+rVV10 in VASP, and the electrode is strained to fit the film. This is the pair's smallest fit, whose faces needn't be those that would grow. The learned potential PET-MAD, with D3's dispersion, relaxed 32 placings and chose the endings and how the two lie. r²SCAN+rVV10 in our DFT code then relaxed the stack to 0.01 eV/Å, within any symmetry that it nearly had, and with the electrode's last 3 Å held where that potential left it. The DFT runs have no spin. It wasn't searched for unstable modes, and nothing tests whether the two would react.", "film": {"bulk_lattice_lengths_A": [6.557, 6.557, 5.963], "atoms": 120, "thickness_between_outer_atoms_A": 22.7, "plane_at_the_interface_before_relaxing": "4 O"}, "electrode": {"bulk_lattice_lengths_A": [4.233, 4.233, 4.233], "atoms": 60, "thickness_between_outer_atoms_A": 8.7, "plane_at_the_interface_before_relaxing": "6 Ti and 6 N", "strain_in_the_plane": "+3.3% and −0.4%"}, "shortest_distance_across": "2.14 Å, from the electrode's Ti to the film's O"}, "definitions": "The permittivity is along the film's normal. For a film of thickness t, 1/C per area is t/(ε ε₀) plus this one interface's inverse capacitance, and a capacitor's other interface adds its own. t counts from where the film would begin if all its atoms had the density of its middle, and each Å by which that plane is moved into the film adds 11.29/ε m²/F. A negative value only means that the film acts thinner than t. The added oxide thickness is the same quantity in Å of SiO₂. The electrode's imperfect screening is included. A small part of that, the Fermi level's rise within its bands, was worked out from its levels outside the program. Here t counts from 1.41 Å above the electrode's highest atom. Our DFT code's own output counts t from the input's dielectric_boundary, midway between the two sides, and lacks that small part, so it prints another value.", "with_relaxed_ions": {"method": "r²SCAN+rVV10, on 5×3 k-points with 0.15 eV of Gaussian smearing. A charged sheet over the film draws in 3×10¹² electrons per cm², and the values come from a straight line through the potential's change in the film. The ions relax in its field, at 0 K, with the film free along its normal and in shear but clamped in its plane. Constant forces cancel those that the first relaxation left.", "program": "Our DFT code (PAW, 500 eV)", "known_error": "The permittivity was a median of 4% from measurements at room temperature, on 39 crystals, but four of the five measured above 30 came out 18 to 110% too high. The inverse capacitance failed its check, and in trials on about 40 stacks a thicker film, a tighter relaxation or an electrode's finer k-mesh moved it by up to 0.8 m²/F, but for one that then fell into another structure.", "errors_from_the_lines_bend_and_any_leak_alone": {"permittivity": 0.006, "inverse_capacitance_m2_per_F": 0.006}, "static_permittivity": 11.4, "inverse_interface_capacitance_m2_per_F": 0.0, "added_oxide_thickness_A": 0.0}, "with_frozen_ions": {"method": "r²SCAN+rVV10, on 5×3 k-points with 0.15 eV of Gaussian smearing. A charged sheet over the film draws in 3×10¹² electrons per cm², and the values come from a straight line through the potential's change in the film. The ions are frozen.", "program": "Our DFT code (PAW, 500 eV)", "known_error": "The permittivity was 5% too high on average, against 36 measured crystals. This inverse capacitance wasn't compared with measurements. A k-mesh twice as fine moved it by up to 0.3 m²/F on ten electrodes. VASP repeated it within 0.5 on five of the six stacks that had a value in both codes.", "errors_from_the_lines_bend_and_any_leak_alone": {"permittivity": 0.004, "inverse_capacitance_m2_per_F": 0.04}, "electronic_permittivity": 3.67, "inverse_interface_capacitance_m2_per_F": -0.7, "added_oxide_thickness_A": -0.3}, "bulk_crystal": {"method": "The dielectric response of the film's bulk crystal in r²SCAN+rVV10, along the film's normal, at 0 K and in a fixed cell", "program": "our DFT code", "known_error": "Against measurements, the electronic value was 5% too high on average (41 crystals). The static one was a median of 5% off (43), but up to 60% too high where a mode is soft, and over three times too high in rutile.", "pressure_at_this_lattice_GPa": 0.7, "static_permittivity": 11.4, "electronic_permittivity": 3.66}, "structure": {"about": "As relaxed above. The first 120 atoms are the film's.", "cell_in_the_plane_A": [[3.225, 5.015], [-7.8, 5.015]], "symbols": "O O Hf Si O O O O Hf Si O O O O Hf Si O O O O Hf Si O O O O Hf Si O O O O Hf Si O O O O Hf Si O O O O Hf Si O O O O Hf Si O O O O Hf Si O O O O Hf Si O O O O Hf Si O O O O Hf Si O O O O Hf Si O O O O Hf Si O O O O Hf Si O O O O Hf Si O O O O Hf Si O O O O Hf Si O O O O Hf Si O O Ti N Ti N Ti N Ti N Ti N Ti N Ti N Ti N Ti N Ti N Ti N Ti N Ti N Ti N Ti N Ti N Ti N Ti N Ti N Ti N Ti N Ti N Ti N Ti N Ti N Ti N Ti N Ti N Ti N Ti N", "positions_A": "0.28 3.58 39.12; -4.85 6.44 39.12; -3.43 7.52 38.09; -5.04 5.01 38.34; -0.87 4.71 37.38; -3.70 5.32 37.38; -4.86 7.95 36.69; 0.29 2.08 36.69; -2.29 5.01 35.87; 1.61 2.51 35.84; 1.47 3.87 34.99; -6.05 6.16 34.99; -3.29 6.15 34.40; -1.28 3.87 34.40; -5.04 5.01 33.54; -3.43 7.52 33.54; -4.73 7.08 32.68; 0.16 2.94 32.68; -6.50 5.45 32.07; 1.92 4.57 32.07; 1.61 2.51 31.22; -2.29 5.01 31.21; -0.14 1.37 30.36; -4.43 8.66 30.36; 0.61 3.64 29.75; -5.18 6.38 29.75; -3.43 7.52 28.89; -5.05 5.01 28.89; -0.83 4.57 28.03; -3.74 5.45 28.03; -4.88 7.96 27.42; 0.31 2.07 27.42; -2.29 5.01 26.57; 1.61 2.51 26.56; 1.47 3.87 25.70; -6.04 6.15 25.70; -3.28 6.15 25.10; -1.29 3.88 25.10; -5.03 5.01 24.24; -3.42 7.52 24.24; -4.72 7.08 23.38; 0.15 2.95 23.38; -6.49 5.45 22.80; 1.92 4.57 22.80; 1.61 2.51 21.94; -2.29 5.01 21.90; -0.13 1.36 21.09; -4.44 8.67 21.09; 0.65 3.61 20.43; -5.22 6.41 20.43; -3.47 7.56 19.60; -5.09 5.03 19.59; -0.81 4.56 18.75; -3.76 5.47 18.75; -4.82 7.94 18.00; 0.25 2.08 18.00; -4.57 10.03 17.19; -6.19 7.52 17.17; 1.43 4.00 16.52; -6.00 6.03 16.52; -5.23 3.58 39.12; 0.66 6.44 39.12; -1.14 2.51 38.09; 0.47 5.01 38.34; -6.39 4.70 37.38; 1.81 5.32 37.38; -2.58 2.94 36.69; -2.00 7.09 36.69; 0.00 0.00 35.87; -3.90 2.51 35.85; -4.04 3.87 34.99; -0.53 6.16 34.99; -1.01 1.14 34.40; -3.56 8.89 34.40; 0.47 5.01 33.54; -1.14 2.51 33.54; -2.44 2.07 32.68; -2.13 7.96 32.68; -0.98 5.45 32.07; -3.59 4.57 32.07; -3.90 2.51 31.21; 3.23 5.01 31.22; -2.43 6.38 30.35; -2.15 3.65 30.35; -4.90 3.65 29.75; 0.33 6.38 29.75; -1.14 2.50 28.89; 0.47 5.01 28.89; -6.35 4.57 28.03; 1.78 5.45 28.03; -2.60 2.95 27.43; -1.98 7.08 27.43; 3.23 5.01 26.56; -3.90 2.51 26.57; -4.04 3.87 25.71; -0.53 6.15 25.71; -1.01 1.14 25.10; -3.56 8.88 25.10; 0.46 5.02 24.24; -1.15 2.51 24.24; -2.46 2.07 23.38; -2.12 7.96 23.38; -0.99 5.45 22.77; -3.58 4.57 22.77; -0.67 7.52 21.90; 3.23 5.01 21.95; -2.43 6.39 21.04; -2.14 3.64 21.04; -4.93 3.68 20.47; 0.35 6.34 20.47; -1.10 2.46 19.60; 0.52 4.99 19.59; -6.40 4.58 18.75; 1.83 5.44 18.75; -2.57 2.84 18.19; -2.00 7.19 18.19; -2.29 5.01 17.42; -0.67 7.52 17.29; -3.71 3.88 16.44; -0.86 6.14 16.44; -4.08 7.94 6.17; -5.20 3.34 6.00; -1.97 8.36 8.15; -4.08 7.94 8.14; -4.08 7.94 10.24; -1.97 8.36 10.24; -5.19 3.34 12.33; -4.07 7.94 12.35; -4.02 7.93 14.32; -2.00 8.35 14.39; -1.48 6.27 6.17; -2.60 1.67 6.00; 0.63 6.69 8.15; -1.48 6.27 8.14; -1.47 6.26 10.24; 0.63 6.68 10.24; 0.62 6.68 12.33; -1.48 6.27 12.33; -1.42 6.23 14.37; -2.58 1.67 14.39; 1.12 4.60 6.17; -7.80 5.01 6.00; -4.57 10.03 8.15; 1.12 4.60 8.14; 1.13 4.59 10.24; -4.57 10.03 10.27; -4.57 10.03 12.42; 1.12 4.59 12.37; 1.11 4.54 14.45; -4.57 10.03 14.70; -5.69 5.43 6.17; -3.59 5.85 6.00; -3.59 5.85 8.15; -5.69 5.43 8.14; -5.70 5.44 10.24; -3.59 5.85 10.25; -3.58 5.84 12.36; -5.69 5.44 12.37; -5.68 5.49 14.45; -3.58 5.89 14.51; -3.09 3.76 6.17; -0.99 4.18 6.00; -0.99 4.18 8.15; -3.09 3.76 8.14; -3.10 3.77 10.24; -0.98 4.17 10.25; -0.99 4.19 12.36; -3.09 3.76 12.33; -3.15 3.80 14.37; -0.99 4.13 14.51; -0.49 2.09 6.17; -6.19 7.52 6.00; -6.19 7.52 8.15; -0.49 2.09 8.14; -0.49 2.08 10.24; -6.19 7.52 10.24; -6.19 7.52 12.32; -0.50 2.08 12.35; -0.56 2.10 14.32; -6.19 7.52 14.34"}, "run_times": ["structure search with the learned potential PET-MAD and D3 (180 atoms): 585 s on 16 vCPUs (AMD EPYC).", "r²SCAN+rVV10 relaxation of the stack in our DFT code (180 atoms): 408 s on 16 vCPUs (AMD EPYC).", "r²SCAN+rVV10 gating of the stack with frozen ions in our DFT code (180 atoms): 756 s on 16 vCPUs (AMD EPYC).", "r²SCAN+rVV10 gating of the stack with relaxed ions in our DFT code (180 atoms): 1,910 s on 32 vCPUs (AMD EPYC).", "r²SCAN+rVV10 dielectric response of the bulk crystal in our DFT code (12 atoms): 65 s on 16 vCPUs (AMD EPYC)."]}